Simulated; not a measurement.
{"material": "amorphous Zr₀.₈Hf₀.₂O₂ on InAs", "family": "amorphous insulators on silicon, germanium and other cubic channels", "design": {"channel": "InAs", "host": "Zr", "guest": "Hf", "share": 0.2, "nitrogen": 0}, "what": "one cell of amorphous Zr₀.₈Hf₀.₂O₂", "formula": "Hf7Zr28O70", "method": "Quenched from the melt with the learned potential PET-MAD, which also gave the vibrations, and relaxed with its cell in r²SCAN (our DFT code). The gap with vibrations is from one snapshot, so its difference from the gap at rest is noisy. A gap is at Γ. It passes over one filled level for every 20 anions, and up to as many empty ones that are spread over fewer than ten atoms. The optical permittivity is from r²SCAN in VASP.", "check_against_measurements": {"summary": "This method failed its check, against internal photoemission from one group on 12 channels and photoemission from seven groups on silicon. Between channels, a change in the insulator's conduction edge over the channel's valence edge was 0.68 eV off (root mean square), where 0.5 was allowed and predicting no change gives 0.70. A change of insulator was 0.69 eV off for electrons, against 0.64, and 0.87 for holes, against 0.92. Without silica, both were about twice as far off as predicting no change. Against internal photoemission, the conduction edges of insulators other than silica lay 0.5 eV too low on silicon, on average, and 0.5 eV too high on germanium. Barriers for holes were 0.7 eV too high on average, and Al₂O₃'s and HfO₂'s on silicon 0.9 to 2.3 eV too high. Nine of the alloy channels weren't compared, SiGe among them. The channel's gap, which the barrier for electrons subtracts, is unchecked, as are the density, the permittivity and the bonds.", "properties": {}}, "caveats": ["By our own rule, a cell is partly crystallised if its cations' strongest Bragg peak is over half a perfect crystal's. Glassy ones have 0.15 to 0.4 of it, and some lie between.", "The hybrid's gaps of these glasses can miss those of real films by about 2 eV either way. Silica's is 9.9 eV against a measured 8.9 (Afanas'ev and Stesmans, 2000)."], "quench_ps": 13.8, "partly_crystallised": false, "density_g_cm3": 5.872, "optical_permittivity_zz": 4.353, "gap_ev": {"r2scan": 4.401, "hse06": 5.493, "dielectric_dependent_pbe0": 6.066, "dielectric_dependent_pbe0_with_vibrations": 5.682}, "cations": {"Hf": {"anions_around": 6.0, "median_bond_angstrom": 2.088}, "Zr": {"anions_around": 6.25, "median_bond_angstrom": 2.119}}, "largest_force_left_ev_angstrom": 0.047, "structure_from_learned_potential": {"lattice_angstrom": [[11.176, 0.0, 0.0], [0.0, 11.176, 0.0], [0.0, 0.0, 11.176]], "sites_fractional": [["O", 0.6067, 0.2891, 0.6903], ["Zr", 0.4534, 0.8566, 0.9987], ["Zr", 0.6961, 0.1109, 0.7175], ["O", 0.6498, 0.6613, 0.6984], ["Hf", 0.1415, 0.2933, 0.0031], ["O", 0.121, 0.5664, 0.1986], ["O", 0.0634, 0.9779, 0.8114], ["Hf", 0.4389, 0.9787, 0.684], ["O", 0.4015, 0.6798, 0.9595], ["O", 0.0318, 0.4386, 0.9768], ["Zr", 0.8393, 0.0409, 0.4253], ["O", 0.8373, 0.3232, 0.1588], ["O", 0.7995, 0.804, 0.1774], ["Zr", 0.0198, 0.1576, 0.2279], ["O", 0.3204, 0.6093, 0.6892], ["O", 0.7221, 0.3825, 0.4493], ["O", 0.7408, 0.145, 0.0265], ["O", 0.8959, 0.0141, 0.2436], ["O", 0.6165, 0.9264, 0.6522], ["Zr", 0.9355, 0.3767, 0.7863], ["O", 0.5836, 0.7993, 0.8801], ["O", 0.8289, 0.4399, 0.6482], ["Zr", 0.7235, 0.2783, 0.3122], ["O", 0.9933, 0.5505, 0.7767], ["O", 0.7856, 0.9863, 0.8204], ["O", 0.8286, 0.5267, 0.2882], ["O", 0.4496, 0.1184, 0.2191], ["Zr", 0.8633, 0.4942, 0.4718], ["O", 0.1058, 0.7758, 0.6131], ["O", 0.2824, 0.3114, 0.8803], ["O", 0.3635, 0.8586, 0.8087], ["Zr", 0.9848, 0.855, 0.1672], ["Zr", 0.4929, 0.5398, 0.0293], ["Zr", 0.7489, 0.8099, 0.8001], ["O", 0.5491, 0.6733, 0.161], ["O", 0.1471, 0.1714, 0.5676], ["O", 0.316, 0.6949, 0.3688], ["O", 0.7905, 0.6537, 0.4863], ["Zr", 0.1783, 0.0253, 0.4672], ["O", 0.322, 0.3224, 0.6008], ["Zr", 0.4625, 0.769, 0.2888], ["O", 0.5391, 0.2499, 0.3839], ["O", 0.0926, 0.3199, 0.1764], ["O", 0.5298, 0.2963, 0.973], ["O", 0.8631, 0.7224, 0.8938], ["O", 0.6868, 0.0868, 0.2996], ["Zr", 0.0116, 0.6416, 0.942], ["Hf", 0.7019, 0.3231, 0.0257], ["O", 0.8331, 0.8131, 0.6449], ["O", 0.1199, 0.9921, 0.2084], ["Zr", 0.4201, 0.3046, 0.2167], ["Zr", 0.9376, 0.0728, 0.8932], ["O", 0.5482, 0.6592, 0.4147], ["O", 0.5847, 0.9194, 0.1023], ["Zr", 0.7443, 0.6346, 0.1702], ["Zr", 0.9743, 0.4581, 0.1839], ["O", 0.786, 0.8715, 0.4307], ["Zr", 0.7421, 0.9962, 0.1279], ["O", 0.2675, 0.9486, 0.6065], ["O", 0.029, 0.7657, 0.3326], ["Zr", 0.1328, 0.5889, 0.6659], ["Zr", 0.4082, 0.1762, 0.9197], ["O", 0.0754, 0.7772, 0.0439], ["O", 0.8475, 0.1988, 0.7787], ["O", 0.1503, 0.7018, 0.8253], ["Zr", 0.9417, 0.7821, 0.5093], ["Zr", 0.6516, 0.7778, 0.5281], ["O", 0.5286, 0.5208, 0.8436], ["O", 0.0618, 0.2412, 0.836], ["Hf", 0.2084, 0.2474, 0.722], ["O", 0.3621, 0.0146, 0.9985], ["O", 0.3296, 0.3522, 0.3642], ["Zr", 0.6593, 0.4659, 0.7233], ["Hf", 0.5108, 0.0625, 0.3793], ["O", 0.9013, 0.5975, 0.088], ["Hf", 0.3998, 0.6094, 0.5195], ["Zr", 0.1403, 0.6212, 0.3584], ["Zr", 0.296, 0.0249, 0.1751], ["O", 0.4616, 0.7644, 0.6017], ["O", 0.2915, 0.2103, 0.0917], ["O", 0.0325, 0.1511, 0.0387], ["O", 0.0337, 0.4336, 0.3798], ["Zr", 0.4684, 0.6851, 0.7789], ["O", 0.5547, 0.8874, 0.3903], ["O", 0.0049, 0.9686, 0.478], ["Zr", 0.4919, 0.3035, 0.5496], ["O", 0.2299, 0.5271, 0.4969], ["O", 0.7328, 0.1167, 0.5441], ["O", 0.6724, 0.5145, 0.0521], ["O", 0.5345, 0.0798, 0.8115], ["Hf", 0.1812, 0.8633, 0.7528], ["O", 0.355, 0.85, 0.1596], ["O", 0.4652, 0.1074, 0.5514], ["O", 0.0985, 0.3919, 0.6489], ["O", 0.8937, 0.954, 0.0267], ["O", 0.8984, 0.2099, 0.3602], ["O", 0.3783, 0.4506, 0.1236], ["O", 0.3191, 0.1117, 0.7652], ["Zr", 0.1778, 0.3351, 0.4605], ["O", 0.6027, 0.3366, 0.1872], ["O", 0.0136, 0.6087, 0.5154], ["O", 0.7687, 0.4033, 0.8688], ["O", 0.5174, 0.4824, 0.5833], ["O", 0.3307, 0.9905, 0.3616], ["O", 0.1581, 0.1745, 0.3488]]}, "structure_after_r2scan": {"lattice_angstrom": [[10.836, -0.055, 0.115], [-0.055, 11.205, 0.144], [0.115, 0.144, 11.471]], "sites_fractional": [["O", 0.6102, 0.2852, 0.6933], ["Zr", 0.4513, 0.8555, 0.9947], ["Zr", 0.7002, 0.1045, 0.717], ["O", 0.6424, 0.657, 0.7025], ["Hf", 0.1504, 0.3042, 0.0024], ["O", 0.1328, 0.5706, 0.2124], ["O", 0.0639, 0.985, 0.8174], ["Hf", 0.4374, 0.9832, 0.6832], ["O", 0.392, 0.6818, 0.9634], ["O", 0.0585, 0.4595, 0.0069], ["Zr", 0.8366, 0.0469, 0.4208], ["O", 0.8469, 0.3196, 0.151], ["O", 0.7933, 0.8029, 0.1853], ["Zr", 0.0207, 0.1602, 0.2221], ["O", 0.3141, 0.6003, 0.6943], ["O", 0.7051, 0.3724, 0.4576], ["O", 0.7605, 0.1453, 0.0172], ["O", 0.8957, 0.0122, 0.2451], ["O", 0.6164, 0.9233, 0.6547], ["Zr", 0.9324, 0.3678, 0.7604], ["O", 0.5824, 0.7913, 0.8803], ["O", 0.8198, 0.4491, 0.6409], ["Zr", 0.7222, 0.2913, 0.306], ["O", 0.0033, 0.5313, 0.7939], ["O", 0.7927, 0.9802, 0.818], ["O", 0.8091, 0.4974, 0.2869], ["O", 0.4511, 0.1183, 0.2167], ["Zr", 0.8524, 0.4963, 0.4674], ["O", 0.0997, 0.7773, 0.6157], ["O", 0.2931, 0.3127, 0.8737], ["O", 0.3599, 0.8583, 0.8064], ["Zr", 0.9861, 0.8505, 0.1673], ["Zr", 0.4909, 0.546, 0.0312], ["Zr", 0.7517, 0.8051, 0.8009], ["O", 0.5451, 0.6679, 0.1667], ["O", 0.1492, 0.1748, 0.5718], ["O", 0.3134, 0.7005, 0.3801], ["O", 0.785, 0.6571, 0.468], ["Zr", 0.1784, 0.0326, 0.472], ["O", 0.3319, 0.3219, 0.5889], ["Zr", 0.4623, 0.7678, 0.2943], ["O", 0.5305, 0.2523, 0.3746], ["O", 0.1053, 0.3193, 0.1785], ["O", 0.5447, 0.2806, 0.9631], ["O", 0.8625, 0.7127, 0.8952], ["O", 0.6851, 0.0938, 0.298], ["Zr", 0.0177, 0.6396, 0.9497], ["Hf", 0.7112, 0.3239, 0.0223], ["O", 0.8279, 0.7942, 0.6433], ["O", 0.1195, 0.995, 0.1986], ["Zr", 0.4125, 0.3018, 0.2125], ["Zr", 0.9369, 0.0795, 0.902], ["O", 0.5465, 0.6578, 0.4182], ["O", 0.589, 0.9228, 0.087], ["Zr", 0.7416, 0.6295, 0.176], ["Zr", 0.9876, 0.4583, 0.1889], ["O", 0.7818, 0.8787, 0.4415], ["Zr", 0.7442, 0.9997, 0.1283], ["O", 0.2657, 0.951, 0.6091], ["O", 0.0261, 0.7656, 0.3343], ["Zr", 0.1241, 0.5922, 0.6688], ["Zr", 0.4115, 0.1734, 0.9154], ["O", 0.0811, 0.7771, 0.0454], ["O", 0.8517, 0.195, 0.7738], ["O", 0.1432, 0.7058, 0.8224], ["Zr", 0.9402, 0.7852, 0.506], ["Zr", 0.6481, 0.7771, 0.5327], ["O", 0.5187, 0.5207, 0.852], ["O", 0.0662, 0.2578, 0.8402], ["Hf", 0.2164, 0.2555, 0.7187], ["O", 0.3579, 0.0108, 0.9945], ["O", 0.3175, 0.3642, 0.3489], ["Zr", 0.6502, 0.4654, 0.7335], ["Hf", 0.5067, 0.0638, 0.3774], ["O", 0.9101, 0.6072, 0.1068], ["Hf", 0.3989, 0.605, 0.5263], ["Zr", 0.1395, 0.6221, 0.3669], ["Zr", 0.2998, 0.0217, 0.1695], ["O", 0.4564, 0.7584, 0.604], ["O", 0.2964, 0.2066, 0.0843], ["O", 0.0349, 0.1612, 0.0381], ["O", 0.0284, 0.4385, 0.3819], ["Zr", 0.4594, 0.6848, 0.7814], ["O", 0.5504, 0.8885, 0.3915], ["O", 0.0036, 0.9707, 0.4777], ["Zr", 0.5158, 0.3039, 0.5439], ["O", 0.2271, 0.5265, 0.503], ["O", 0.7385, 0.1183, 0.5469], ["O", 0.6776, 0.518, 0.0504], ["O", 0.5364, 0.072, 0.8109], ["Hf", 0.1739, 0.8674, 0.7517], ["O", 0.3615, 0.85, 0.1623], ["O", 0.4724, 0.1075, 0.5482], ["O", 0.0901, 0.3879, 0.6395], ["O", 0.897, 0.9521, 0.0308], ["O", 0.8946, 0.2158, 0.353], ["O", 0.3719, 0.439, 0.1055], ["O", 0.3196, 0.1154, 0.7619], ["Zr", 0.177, 0.3358, 0.4603], ["O", 0.6006, 0.3358, 0.1769], ["O", 0.0055, 0.608, 0.521], ["O", 0.7722, 0.4019, 0.8642], ["O", 0.5205, 0.481, 0.5906], ["O", 0.3255, 0.9937, 0.3605], ["O", 0.1506, 0.175, 0.3531]]}, "run_times": ["r²SCAN and HSE06 on the channel's crystal in our DFT code (8 atoms): 52 s on 16 vCPUs (AMD EPYC).", "melt, quench and vibrations of the glass with PET-MAD, 6 runs (105 atoms): 776 to 2,480 s each on 4 vCPUs (AMD EPYC, Intel Xeon).", "r²SCAN relaxation of the glass in our DFT code, 6 runs (105 atoms): 126 to 591 s each on 16 vCPUs (AMD EPYC, Intel Xeon).", "levels of the glass in our DFT code, once with HSE06 and twice with dielectric-dependent PBE0, 6 runs (105 atoms): 230 to 538 s each on 16 vCPUs (AMD EPYC, Intel Xeon).", "melt and quench of the insulator on the channel with PET-MAD, 10 runs (250 atoms): 624 to 1,853 s each on 16 vCPUs (AMD EPYC, Intel Xeon).", "r²SCAN relaxation of the stack in our DFT code, 10 runs (250 atoms): 372 to 615 s each on 16 vCPUs (AMD EPYC, Intel Xeon)."]}